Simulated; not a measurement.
{"subject": "A step of wet etching: the Ge–Ge bond of Ge(OH)–Ge at a corner of a ten-atom cage cut from germanium and capped with H, as on a (111) face, attacked in water by HF, with 3 further water molecules", "context": "The cluster is a free molecule that stands for one site of germanium, with no lattice to hold it. The etchant is met in dilute HF. Clusters and etchants are crossed systematically, so this needn't be a workable etch, and one step's rate isn't a film's etch rate.", "cluster_smiles": "[OH][Ge:1]12[GeH2][GeH]3[GeH2][GeH]([GeH2][GeH]([GeH2]3)[GeH2:2]1)[GeH2]2", "etchant_smiles": "[FH:3]", "numbered_atoms": "1 is the centre, 2 leaves it, and 3 or an atom like it attacks. Protons on N, O, S and halogens are free to move, so the names are of the starting forms.", "total_charge": 0, "method": {"search": "A learned potential (OrbMol-v2), with a correction for the solvent that we fitted to DFT, searched at random for the complexes, intermediates and saddles, with protons passing directly or by way of the other molecules. It kept only paths on which the named etchant breaks the named bond, though a water may bind the centre too, and which leave the cluster's other bonds whole. So an attack by another of the molecules, on another bond or on a capping group may be faster. Most of that search ran on a quicker network that we taught to copy the potential, which then refined the lowest. All structures are closed shells, so no path by way of radicals, or of the solid's own electrons and holes, was searched.", "structures_and_vibrations": "B3LYP-D4 in PySCF, in a C-PCM continuum of water with SMD's radii (but at least 2 Å for metals), then converged the lowest candidates, followed each saddle downhill to both its ends by relaxations in short steps, and gave the vibrations, by differences of its forces. Its basis is def2-SVP on H to F, and def2-TZVP on heavier atoms without the main groups' f functions, with diffuse functions on N, chalcogens and halogens. Every structure, vibration and energy here is from DFT or beyond. ", "energies": "Final energies are single points by PySCF, in the def2-TZVPD basis with density fitting, in SMD's continuum of water at 25 °C, with SMD18's radii for Br and I and at least 2 Å for each metal. Elements past Kr have def2's scalar-relativistic core potentials, and there is no other relativity, no spin–orbit coupling and no counterpoise correction. The second continuum is C-PCM, with 1.2 times the van der Waals radii (1.32 Å for H, and at least 2.4 Å for metals) and no surface tensions. The values in a vacuum are on the same structures. There most ions with two or more negative charges don't bind their last electrons, which only the basis holds in.", "charges_and_bond_orders": "Charges, Wiberg's bond orders (both in intrinsic atomic orbitals) and frontier levels are ωB97M-V's in SMD. Atoms are numbered by their lines in that point's own structure, and angles are in degrees.", "free_energies": "A free energy adds to each method's energy the zero-point and thermal terms of a rigid rotor and harmonic oscillator, with Grimme's free-rotor entropy for soft modes, at 1 mol/L. Each state is the lowest arrangement that was found for it, with no symmetry number or entropy of conformers, so values are for one bond. Changes of conformer and of hydrogen bonds, the moves of protons away from an intermediate's centre or within the reactants' and products' complexes, and a metal's uptake of water are all taken to be fast.", "barriers_and_rates": "The barrier is the largest rise in free energy along the path, from the separate reactants, their complex, or any intermediate that is reached before that rise's top. B3LYP-D4, with estimated thermal terms, judges which minima off the path are so reached. But where such a minimum seemed deep enough to raise the barrier, and its way in lay within about 30 kJ/mol of that top, ωB97M-V at 25 °C settles it for all methods. Every method's barrier is along the path that is lowest by ωB97M-V, which needn't be its own lowest. Rates are Eyring's, with no tunnelling or recrossing. The continuum is that of pure water at 25 °C at every temperature, which is a rough stand-in for a hot or concentrated bath, and its own entropy is counted in the energy. Bringing molecules together costs a gas's entropy here, so a barrier from the separate reactants probably grows too fast with temperature, by roughly 15 kJ/mol in 100 K, and these rates give no reliable activation energy."}, "known_errors": "These calculations missed their check against measurements, in every method. On 31 measured rates of molecules in water, ωB97M-V's barriers are 13 kJ/mol (17%) off on average, which is over a hundredfold in rate. It orders 49 of 53 clearly different pairs of molecules' rates rightly, but its differences are about as far off as the measured ones are large. Against 19 etch rates of Si, Ge and their compounds, each taken as one site's barrier, it's 27 kJ/mol (30%) off, and orders only 16 of 21 clear pairs rightly, so it doesn't predict selectivities. Its 22 activation energies are 30 kJ/mol (51%) too low on average. No molecule tested an oxidation, fluoride's attack on Si, or any bond of Si or Ge but Si–O, and nothing tested HfO₂, ZrO₂, a low-k film or any III–V compound but AlN. For bonds of Ge, ωB97M-V rightly makes SiGe slower than Si in TMAH, but with a barrier 40 kJ/mol (46%) too high. That of Ge in H₂O₂ is 57 (83%) too high, which wrongly makes it slower than Si there, though it really etches far faster. In our own tests, three new searches in place of the one, with an earlier and less thorough way of following them up, moved 102 barriers by 4 kJ/mol (6%) on average, 13 of them by over 10, and by at most 26. Converging and vibrating the structures again in a triple-zeta basis on every atom moved 21 smaller cases' barriers by 1.2 kJ/mol (1.4%) on average, and by at most 4. The forces leave out the grid's response. Adding it, on a finer grid, moved 34 structures' free energies by 0.3 kJ/mol on average (0.4% of a typical barrier), and by at most 3.", "separate_reactants": {"about": "The zero of every level is the cluster alone at 1 mol/L, and the etchant together with its waters at 1 mol/L, each in the continuum.", "cluster": {"centre": "Ge2", "centre's_charge": 0.48, "centre's_neighbours": [{"atoms": "Ge2–Ge10", "group": "GeH₂(Ge), which leaves", "length_ang": 2.448, "bond_order": 0.95, "charge": 0.14}, {"atoms": "Ge2–O1", "group": "OH", "length_ang": 1.857, "bond_order": 0.73, "charge": -0.88, "hydrogen_bonds_accepted": 0, "angle_from_the_leaving_atom": 110}, {"atoms": "Ge2–Ge3", "group": "GeH₂(Ge)", "length_ang": 2.441, "bond_order": 0.97, "charge": 0.16, "angle_from_the_leaving_atom": 111}, {"atoms": "Ge2–Ge11", "group": "GeH₂(Ge)", "length_ang": 2.448, "bond_order": 0.95, "charge": 0.14, "angle_from_the_leaving_atom": 110}], "highest_filled_eV": -8.569, "lowest_empty_eV": 0.676}, "etchant_with_its_waters": {"molecules": "HF + 3 H₂O", "highest_filled_eV": -11.694}}, "mechanism": "associative: the centre takes a new group, and the bond breaks afterwards", "lowest_path_found": [{"point": "the reactants' complex", "molecules": "Ge₁₀H₁₆O + HF + 3 H₂O", "free_energy_at_25_C_kJ_per_mol": {"ωB97M-V": 15.1, "PBE0-D3(BJ)": 10.3, "r²SCAN-D4": 11.9, "LC-ωPBE-D3(BJ)": 12.6, "ωB97M-V in C-PCM": 23.5}, "energy_without_thermal_terms_by_ωB97M-V_kJ_per_mol": -39.9, "centre": "Ge2", "centre's_charge": 0.43, "centre's_neighbours": [{"atoms": "Ge2–Ge10", "group": "GeH₂(Ge), which leaves", "length_ang": 2.445, "bond_order": 0.95, "charge": 0.15}, {"atoms": "Ge2–O1", "group": "OH", "length_ang": 1.892, "bond_order": 0.66, "charge": -0.76, "hydrogen_bonds_accepted": 1, "angle_from_the_leaving_atom": 109}, {"atoms": "Ge2–Ge3", "group": "GeH₂(Ge)", "length_ang": 2.442, "bond_order": 0.97, "charge": 0.17, "angle_from_the_leaving_atom": 111}, {"atoms": "Ge2–Ge11", "group": "GeH₂(Ge)", "length_ang": 2.439, "bond_order": 0.97, "charge": 0.17, "angle_from_the_leaving_atom": 112}]}, {"point": "saddle 1", "what": "Between the two ends of its descents, Ge2–F12 forms.", "unstable_mode_per_cm": "68i", "that_mode_mostly_changes": ["Ge2–F12"], "free_energy_at_25_C_kJ_per_mol": {"ωB97M-V": 98.7, "PBE0-D3(BJ)": 103.2, "r²SCAN-D4": 101.8, "LC-ωPBE-D3(BJ)": 102.8, "ωB97M-V in C-PCM": 125.3}, "energy_without_thermal_terms_by_ωB97M-V_kJ_per_mol": 44.8, "centre": "Ge2", "centre's_charge": 0.47, "centre's_neighbours": [{"atoms": "Ge2–Ge10", "group": "GeH₂(Ge), which leaves", "length_ang": 2.445, "bond_order": 0.96, "charge": 0.2}, {"atoms": "Ge2–O1", "group": "OH₂", "length_ang": 1.992, "bond_order": 0.52, "charge": -0.65, "hydrogen_bonds_accepted": 0, "angle_from_the_leaving_atom": 114}, {"atoms": "Ge2–Ge3", "group": "GeH₂(Ge)", "length_ang": 2.442, "bond_order": 0.96, "charge": 0.2, "angle_from_the_leaving_atom": 123}, {"atoms": "Ge2–Ge11", "group": "GeH₂(Ge)", "length_ang": 2.485, "bond_order": 0.92, "charge": 0.1, "angle_from_the_leaving_atom": 104}, {"atoms": "Ge2–F12", "group": "F", "length_ang": 2.554, "bond_order": 0.11, "charge": -0.77, "hydrogen_bonds_accepted": 1, "angle_from_the_leaving_atom": 80}]}, {"point": "intermediate 1", "what": "an adduct", "molecules": "Ge₁₀H₁₇OF + 3 H₂O", "free_energy_at_25_C_kJ_per_mol": {"ωB97M-V": 89.9, "PBE0-D3(BJ)": 91.2, "r²SCAN-D4": 85.1, "LC-ωPBE-D3(BJ)": 99.9, "ωB97M-V in C-PCM": 96.7}, "energy_without_thermal_terms_by_ωB97M-V_kJ_per_mol": 32.7, "centre": "Ge2", "centre's_charge": 0.56, "centre's_neighbours": [{"atoms": "Ge2–Ge10", "group": "GeH₂(Ge), which leaves", "length_ang": 2.529, "bond_order": 0.86, "charge": 0.04}, {"atoms": "Ge2–O1", "group": "OH₂", "length_ang": 2.038, "bond_order": 0.47, "charge": -0.67, "hydrogen_bonds_accepted": 0, "angle_from_the_leaving_atom": 89}, {"atoms": "Ge2–Ge3", "group": "GeH₂(Ge)", "length_ang": 2.456, "bond_order": 0.94, "charge": 0.17, "angle_from_the_leaving_atom": 100}, {"atoms": "Ge2–Ge11", "group": "GeH₂(Ge)", "length_ang": 2.449, "bond_order": 0.95, "charge": 0.18, "angle_from_the_leaving_atom": 102}, {"atoms": "Ge2–F12", "group": "F", "length_ang": 2.121, "bond_order": 0.27, "charge": -0.68, "hydrogen_bonds_accepted": 1, "angle_from_the_leaving_atom": 164}]}, {"point": "held point 1", "what": "No lower saddle was found for this part, in which Ge2–Ge10 breaks. In its place this is the structure relaxed with Ge2–Ge10 held apart, from which DFT falls to the bonded side when it's let go.", "force_left_on_that_bond_eV_per_ang": 0.06, "free_energy_at_25_C_kJ_per_mol": {"ωB97M-V": 130.1, "PBE0-D3(BJ)": 136.0, "r²SCAN-D4": 130.1, "LC-ωPBE-D3(BJ)": 155.5, "ωB97M-V in C-PCM": 138.2}, "energy_without_thermal_terms_by_ωB97M-V_kJ_per_mol": 77.9, "centre": "Ge2", "centre's_charge": 0.92, "centre's_neighbours": [{"atoms": "Ge2–Ge10", "group": "GeH₂(Ge), which leaves", "length_ang": 3.998, "bond_order": 0.04, "charge": -0.36}, {"atoms": "Ge2–O1", "group": "OH₂", "length_ang": 1.914, "bond_order": 0.6, "charge": -0.69, "hydrogen_bonds_accepted": 0, "angle_from_the_leaving_atom": 82}, {"atoms": "Ge2–Ge3", "group": "GeH₂(Ge)", "length_ang": 2.462, "bond_order": 0.94, "charge": 0.18, "angle_from_the_leaving_atom": 79}, {"atoms": "Ge2–Ge11", "group": "GeH₂(Ge)", "length_ang": 2.457, "bond_order": 0.94, "charge": 0.17, "angle_from_the_leaving_atom": 76}, {"atoms": "Ge2–F12", "group": "F", "length_ang": 1.819, "bond_order": 0.59, "charge": -0.6, "hydrogen_bonds_accepted": 0, "angle_from_the_leaving_atom": 176}]}, {"point": "intermediate 2", "what": "an intermediate with the bond broken and a new group on the centre", "molecules": "Ge₁₀H₁₇OF + 3 H₂O", "free_energy_at_25_C_kJ_per_mol": {"ωB97M-V": 125.9, "PBE0-D3(BJ)": 130.3, "r²SCAN-D4": 122.7, "LC-ωPBE-D3(BJ)": 153.1, "ωB97M-V in C-PCM": 136.4}, "energy_without_thermal_terms_by_ωB97M-V_kJ_per_mol": 72.5, "centre": "Ge2", "centre's_charge": 0.85, "centre's_neighbours": [{"atoms": "Ge2–Ge10", "group": "GeH₂(Ge), which leaves", "length_ang": 3.76, "bond_order": 0.08, "charge": -0.3}, {"atoms": "Ge2–O1", "group": "OH₂", "length_ang": 1.915, "bond_order": 0.59, "charge": -0.68, "hydrogen_bonds_accepted": 0, "angle_from_the_leaving_atom": 78}, {"atoms": "Ge2–Ge3", "group": "GeH₂(Ge)", "length_ang": 2.457, "bond_order": 0.93, "charge": 0.19, "angle_from_the_leaving_atom": 85}, {"atoms": "Ge2–Ge11", "group": "GeH₂(Ge)", "length_ang": 2.453, "bond_order": 0.94, "charge": 0.2, "angle_from_the_leaving_atom": 82}, {"atoms": "Ge2–F12", "group": "F", "length_ang": 1.876, "bond_order": 0.51, "charge": -0.6, "hydrogen_bonds_accepted": 1, "angle_from_the_leaving_atom": 168}]}, {"point": "saddle 2", "what": "Between the two ends of its descents, H16 moves from O1 to Ge10.", "unstable_mode_per_cm": "600i", "that_mode_mostly_changes": ["O1–H16", "Ge10–H16"], "free_energy_at_25_C_kJ_per_mol": {"ωB97M-V": 128.8, "PBE0-D3(BJ)": 129.5, "r²SCAN-D4": 118.9, "LC-ωPBE-D3(BJ)": 146.6, "ωB97M-V in C-PCM": 136.3}, "energy_without_thermal_terms_by_ωB97M-V_kJ_per_mol": 89.2, "centre": "Ge2", "centre's_charge": 0.93, "centre's_neighbours": [{"atoms": "Ge2–Ge10", "group": "GeH₂(Ge), which leaves", "length_ang": 4.211, "bond_order": 0, "charge": -0.21}, {"atoms": "Ge2–O1", "group": "OH₂", "length_ang": 1.875, "bond_order": 0.65, "charge": -0.72, "hydrogen_bonds_accepted": 0, "angle_from_the_leaving_atom": 42}, {"atoms": "Ge2–Ge3", "group": "GeH₂(Ge)", "length_ang": 2.455, "bond_order": 0.93, "charge": 0.16, "angle_from_the_leaving_atom": 108}, {"atoms": "Ge2–Ge11", "group": "GeH₂(Ge)", "length_ang": 2.46, "bond_order": 0.94, "charge": 0.18, "angle_from_the_leaving_atom": 76}, {"atoms": "Ge2–F12", "group": "F", "length_ang": 1.835, "bond_order": 0.57, "charge": -0.57, "hydrogen_bonds_accepted": 1, "angle_from_the_leaving_atom": 133}], "other_changing_bonds": [{"atoms": "O1–H16", "length_ang": 1.16, "bond_order": 0.46}, {"atoms": "Ge10–H16", "length_ang": 1.931, "bond_order": 0.43}]}, {"point": "the products' complex", "molecules": "Ge₁₀H₁₇OF + 3 H₂O", "free_energy_at_25_C_kJ_per_mol": {"ωB97M-V": 10.1, "PBE0-D3(BJ)": 27.3, "r²SCAN-D4": 17.7, "LC-ωPBE-D3(BJ)": 16.9, "ωB97M-V in C-PCM": 28.2}, "energy_without_thermal_terms_by_ωB97M-V_kJ_per_mol": -42.7, "centre": "Ge2", "centre's_charge": 0.95, "centre's_neighbours": [{"atoms": "Ge2–Ge10", "group": "GeH₃(Ge), which leaves", "length_ang": 4.227, "bond_order": 0, "charge": 0.28}, {"atoms": "Ge2–O1", "group": "OH", "length_ang": 1.819, "bond_order": 0.77, "charge": -0.84, "hydrogen_bonds_accepted": 1}, {"atoms": "Ge2–Ge3", "group": "GeH₂(Ge)", "length_ang": 2.453, "bond_order": 0.94, "charge": 0.15}, {"atoms": "Ge2–Ge11", "group": "GeH₂(Ge)", "length_ang": 2.459, "bond_order": 0.93, "charge": 0.14}, {"atoms": "Ge2–F12", "group": "F", "length_ang": 1.831, "bond_order": 0.56, "charge": -0.61, "hydrogen_bonds_accepted": 0}]}], "barrier": {"at_25_C_kJ_per_mol": {"ωB97M-V": 130.1, "PBE0-D3(BJ)": 136.0, "r²SCAN-D4": 130.1, "LC-ωPBE-D3(BJ)": 155.5, "ωB97M-V in C-PCM": 138.2}, "range_over_the_methods_kJ_per_mol": 25.4, "that_range_as_percent_of_ωB97M-V's_barrier": 20, "by_ωB97M-V_it_runs": "from the separate reactants to held point 1", "its_parts_by_ωB97M-V_kJ_per_mol": {"energy_in_a_vacuum": 87.5, "the_continuum": -9.6, "zero_point_energy": 0.4, "thermal_enthalpy": 1.9, "minus_T_times_entropy": 49.8}, "the_same_rise_by_the_structures'_B3LYP-D4_kJ_per_mol": 138.0}, "rates": [{"celsius": 25, "barrier_by_ωB97M-V_kJ_per_mol": 130.1, "log10_of_the_rate_per_second_with_1_mol_per_L_of_etchant": {"ωB97M-V": -10.0, "PBE0-D3(BJ)": -11.0, "r²SCAN-D4": -10.0, "LC-ωPBE-D3(BJ)": -14.4, "ωB97M-V in C-PCM": -11.4}, "log10_of_the_dilute_rate_constant_from_the_separate_reactants_by_ωB97M-V_L_per_mol_s": -10.0}, {"celsius": 80, "barrier_by_ωB97M-V_kJ_per_mol": 140.1, "log10_of_the_rate_per_second_with_1_mol_per_L_of_etchant": {"ωB97M-V": -7.9, "PBE0-D3(BJ)": -8.7, "r²SCAN-D4": -7.9, "LC-ωPBE-D3(BJ)": -11.6, "ωB97M-V in C-PCM": -9.1}}], "another_path": {"mechanism": "direct: no adduct of the new group was found to lie on the path", "points": ["the reactants' complex", {"point": "held point 2", "what": "No lower saddle was found for this part, in which Ge2–F12 forms, Ge2–Ge10 breaks, H33 moves from F12 to O13 and H36 moves from O13 to O14. In its place this is the structure relaxed with Ge2–Ge10 held apart, from which DFT falls to the bonded side when it's let go.", "force_left_on_that_bond_eV_per_ang": 0.04, "free_energy_at_25_C_kJ_per_mol": {"ωB97M-V": 132.9, "PBE0-D3(BJ)": 134.9, "r²SCAN-D4": 127.3, "LC-ωPBE-D3(BJ)": 156.0, "ωB97M-V in C-PCM": 141.2}, "energy_without_thermal_terms_by_ωB97M-V_kJ_per_mol": 80.7, "note": "By ωB97M-V, with the thermal terms, it lies under a neighbouring minimum, and so is no barrier from that side.", "centre": "Ge2", "centre's_charge": 0.97, "centre's_neighbours": [{"atoms": "Ge2–Ge10", "group": "GeH₂(Ge), which leaves", "length_ang": 3.999, "bond_order": 0, "charge": -0.35}, {"atoms": "Ge2–O1", "group": "OH", "length_ang": 1.853, "bond_order": 0.68, "charge": -0.81, "hydrogen_bonds_accepted": 1, "angle_from_the_leaving_atom": 56}, {"atoms": "Ge2–Ge3", "group": "GeH₂(Ge)", "length_ang": 2.46, "bond_order": 0.93, "charge": 0.16, "angle_from_the_leaving_atom": 89}, {"atoms": "Ge2–Ge11", "group": "GeH₂(Ge)", "length_ang": 2.461, "bond_order": 0.92, "charge": 0.13, "angle_from_the_leaving_atom": 83}, {"atoms": "Ge2–F12", "group": "F", "length_ang": 1.817, "bond_order": 0.6, "charge": -0.6, "hydrogen_bonds_accepted": 0, "angle_from_the_leaving_atom": 151}]}, {"point": "intermediate 3", "what": "an intermediate with the bond broken and a new group on the centre", "molecules": "Ge₁₀H₁₆OF⁻ + H₃O⁺ + 2 H₂O", "free_energy_at_25_C_kJ_per_mol": {"ωB97M-V": 134.5, "PBE0-D3(BJ)": 135.6, "r²SCAN-D4": 126.3, "LC-ωPBE-D3(BJ)": 159.2, "ωB97M-V in C-PCM": 143.6}, "energy_without_thermal_terms_by_ωB97M-V_kJ_per_mol": 79.0, "centre": "Ge2", "centre's_charge": 0.95, "centre's_neighbours": [{"atoms": "Ge2–Ge10", "group": "GeH₂(Ge), which leaves", "length_ang": 4.077, "bond_order": 0, "charge": -0.35}, {"atoms": "Ge2–O1", "group": "OH", "length_ang": 1.845, "bond_order": 0.7, "charge": -0.81, "hydrogen_bonds_accepted": 1, "angle_from_the_leaving_atom": 52}, {"atoms": "Ge2–Ge3", "group": "GeH₂(Ge)", "length_ang": 2.457, "bond_order": 0.93, "charge": 0.17, "angle_from_the_leaving_atom": 96}, {"atoms": "Ge2–Ge11", "group": "GeH₂(Ge)", "length_ang": 2.463, "bond_order": 0.92, "charge": 0.14, "angle_from_the_leaving_atom": 83}, {"atoms": "Ge2–F12", "group": "F", "length_ang": 1.836, "bond_order": 0.57, "charge": -0.58, "hydrogen_bonds_accepted": 1, "angle_from_the_leaving_atom": 145}]}, {"point": "saddle 3", "what": "Between the two ends of its descents, H16 moves from O13 to O1.", "unstable_mode_per_cm": "562i", "that_mode_mostly_changes": ["O13–H16", "O1–H16"], "free_energy_at_25_C_kJ_per_mol": {"ωB97M-V": 128.1, "PBE0-D3(BJ)": 128.6, "r²SCAN-D4": 118.9, "LC-ωPBE-D3(BJ)": 150.5, "ωB97M-V in C-PCM": 145.3}, "energy_without_thermal_terms_by_ωB97M-V_kJ_per_mol": 81.4, "note": "By ωB97M-V, with the thermal terms, it lies under a neighbouring minimum, and so is no barrier from that side.", "centre": "Ge2", "centre's_charge": 0.94, "centre's_neighbours": [{"atoms": "Ge2–Ge10", "group": "GeH₂(Ge), which leaves", "length_ang": 4.26, "bond_order": 0, "charge": -0.34}, {"atoms": "Ge2–O1", "group": "OH₂", "length_ang": 1.874, "bond_order": 0.65, "charge": -0.73, "hydrogen_bonds_accepted": 0, "angle_from_the_leaving_atom": 45}, {"atoms": "Ge2–Ge3", "group": "GeH₂(Ge)", "length_ang": 2.457, "bond_order": 0.94, "charge": 0.18, "angle_from_the_leaving_atom": 85}, {"atoms": "Ge2–Ge11", "group": "GeH₂(Ge)", "length_ang": 2.459, "bond_order": 0.93, "charge": 0.15, "angle_from_the_leaving_atom": 98}, {"atoms": "Ge2–F12", "group": "F", "length_ang": 1.831, "bond_order": 0.58, "charge": -0.58, "hydrogen_bonds_accepted": 1, "angle_from_the_leaving_atom": 138}], "other_changing_bonds": [{"atoms": "O1–H16", "length_ang": 1.189, "bond_order": 0.44}, {"atoms": "O13–H16", "length_ang": 1.228, "bond_order": 0.4}]}, "intermediate 2", "saddle 2", "the products' complex"], "barrier_at_25_C_kJ_per_mol": {"ωB97M-V": 134.5, "PBE0-D3(BJ)": 135.6, "r²SCAN-D4": 127.3, "LC-ωPBE-D3(BJ)": 159.2, "ωB97M-V in C-PCM": 145.3}}, "net_reaction": {"about": "That bond's reaction with the neutral reagent, between separate molecules in the continuum with no explicit water, each at 1 mol/L but for water, which is pure. Against eight measured equilibria, ωB97M-V's net reactions are 28 kJ/mol (109%) too favourable for the four in which HF replaces a borate's OH, and 6 (47%) off on average for the rest. Against the NBS tables (Wagman et al., J. Phys. Chem. Ref. Data 11, Suppl. 2, 1982), ωB97M-V in SMD hydrates a lone HF 14 kJ/mol (43%) too weakly, and a water 4 kJ/mol (16%) too strongly, which by itself makes the side with HF too high.", "smiles": "F + [OH][Ge]12[GeH2][GeH]3[GeH2][GeH]([GeH2][GeH]([GeH2]3)[GeH2]1)[GeH2]2 >> [OH][Ge]1([F])[GeH2][GeH]2[GeH2][GeH]([GeH3])[GeH2][GeH]([GeH2]2)[GeH2]1", "free_energy_at_25_C_kJ_per_mol": {"ωB97M-V": -13.9, "PBE0-D3(BJ)": 2.1, "r²SCAN-D4": -11.4, "LC-ωPBE-D3(BJ)": -7.5, "ωB97M-V in C-PCM": -5.6}, "energy_without_thermal_terms_by_ωB97M-V_kJ_per_mol": -41.8}, "other_saddles_or_held_points": {"about": "These are the structures' own B3LYP-D4 energies, with no thermal terms, above the reactants' complex. None is on the paths above.", "list": [{"between": ["the reactants' complex", "a side reaction's product"], "is_a_saddle": true, "energy_kJ_per_mol": 79.7, "changing_bonds_ang": ["O–Ge 2.00", "O–H 1.06", "Ge–F 2.34", "O–H 1.44"]}, {"between": ["the reactants' complex", "an adduct"], "is_a_saddle": true, "energy_kJ_per_mol": 113.2, "changing_bonds_ang": ["Ge–F 2.04", "F–H 2.65"]}, {"between": ["intermediate 3", "an adduct"], "is_a_saddle": true, "energy_kJ_per_mol": 136.6, "changing_bonds_ang": ["Ge–Ge 3.86"]}]}, "starts_in_the_search": 9252, "doubts": ["Some of these results are doubtful; see the notes after them."], "series": ["M(OH)–M′ in a ten-atom cage, as on a (111) face, in which what changes is the elements", "Ge(OH)–Ge at a corner of a ten-atom cage cut from germanium and capped with H, as on a (111) face with each etchant"], "structures_ang": {"the separate cluster": ["O -2.367 -2.558 2.099", "Ge -1.317 -1.378 1.122", "Ge 0.951 -1.684 1.972", "Ge 2.420 -0.168 0.742", "Ge 2.330 -0.697 -1.639", "Ge 0.052 -0.423 -2.472", "Ge -0.673 1.880 -2.111", "Ge -0.597 2.421 0.269", "Ge 1.684 2.134 1.089", "Ge -2.085 0.917 1.492", "Ge -1.434 -1.937 -1.259", "H -3.295 -2.496 1.823", "H 1.393 -3.155 1.782", "H 0.992 -1.381 3.489", "H 3.874 -0.337 1.261", "H 3.290 0.237 -2.418", "H 2.818 -2.147 -1.884", "H 0.004 -0.757 -3.987", "H 0.247 2.848 -2.898", "H -2.108 2.081 -2.660", "H -1.051 3.889 0.486", "H 1.761 2.498 2.593", "H 2.635 3.103 0.343", "H -2.073 1.244 3.006", "H -3.546 1.074 1.003", "H -1.014 -3.411 -1.478", "H -2.891 -1.798 -1.764"], "the reactants' complex": ["O -2.139 -1.059 1.394", "Ge -0.716 -0.756 0.185", "Ge 1.191 -2.028 1.029", "Ge 3.024 -1.710 -0.554", "Ge 2.322 -2.508 -2.753", "Ge 0.384 -1.244 -3.536", "Ge 0.953 1.128 -3.644", "Ge 1.637 1.935 -1.443", "Ge 3.575 0.665 -0.676", "Ge -0.211 1.636 0.128", "Ge -1.478 -1.565 -1.985", "F -4.080 0.242 1.120", "O -1.154 -0.669 3.837", "O -1.593 1.993 4.149", "O -3.334 2.620 2.132", "H -1.813 -0.934 2.334", "H 1.573 -1.515 2.440", "H 0.809 -3.521 1.164", "H 4.259 -2.517 -0.071", "H 3.486 -2.351 -3.762", "H 1.983 -4.018 -2.688", "H -0.038 -1.749 -4.941", "H -0.259 1.944 -4.159", "H 2.102 1.339 -4.661", "H 1.997 3.443 -1.527", "H 4.036 1.176 0.711", "H 4.760 0.876 -1.651", "H -1.453 2.436 -0.331", "H 0.169 2.132 1.542", "H -2.728 -0.771 -2.432", "H -1.878 -3.056 -1.880", "H -3.637 1.768 1.737", "H -1.276 0.305 3.991", "H -0.198 -0.791 3.720", "H -3.171 -0.371 1.241", "H -2.046 2.208 4.979", "H -2.822 3.045 1.426", "H -2.233 2.242 3.433"], "saddle 1": ["O -0.356 -1.727 2.626", "Ge -0.123 -0.398 1.161", "Ge 0.461 1.781 2.095", "Ge 1.071 3.195 0.193", "Ge 3.159 2.368 -0.763", "Ge 2.827 0.083 -1.555", "Ge 1.159 0.128 -3.335", "Ge -0.967 0.901 -2.417", "Ge -0.696 3.142 -1.490", "Ge -1.688 -0.686 -0.696", "Ge 2.016 -1.312 0.284", "F -2.324 0.061 2.373", "O -3.416 2.132 1.421", "O -0.595 -4.544 0.044", "O -2.114 -3.440 2.004", "H 0.454 -2.240 2.798", "H 1.693 1.570 3.008", "H -0.659 2.410 2.946", "H 1.256 4.649 0.704", "H 4.284 2.421 0.301", "H 3.602 3.277 -1.935", "H 4.165 -0.491 -2.094", "H 1.622 1.071 -4.474", "H 0.985 -1.280 -3.957", "H -2.048 0.931 -3.530", "H -0.356 4.134 -2.630", "H -2.032 3.628 -0.870", "H -1.519 -2.122 -1.245", "H -3.166 -0.494 -0.313", "H 1.828 -2.766 -0.232", "H 3.096 -1.394 1.395", "H -1.106 -2.419 2.432", "H -2.957 1.303 1.783", "H -2.835 2.459 0.719", "H 0.208 -3.995 0.058", "H -1.018 -4.319 -0.801", "H -1.619 -3.927 1.293", "H -2.290 -4.092 2.700"], "intermediate 1": ["O -2.272 -1.916 0.713", "Ge -0.986 -0.639 -0.220", "Ge 1.439 -1.021 -0.131", "Ge 2.572 1.036 -0.824", "Ge 1.604 1.889 -2.896", "Ge -0.719 2.560 -2.562", "Ge -0.898 4.144 -0.715", "Ge -0.056 3.084 1.314", "Ge 2.324 2.672 0.968", "Ge -1.233 0.973 1.714", "Ge -2.058 0.579 -2.055", "F -1.061 -2.360 -1.457", "O -1.207 -4.065 1.536", "O 0.497 -2.878 3.330", "O 0.058 -4.593 -0.817", "H -2.694 -1.525 1.496", "H 1.846 -1.313 1.338", "H 1.899 -2.231 -0.974", "H 4.073 0.708 -1.052", "H 1.686 0.808 -4.003", "H 2.434 3.099 -3.394", "H -1.263 3.197 -3.870", "H -0.084 5.423 -1.035", "H -2.374 4.581 -0.546", "H -0.248 4.045 2.520", "H 3.051 3.989 0.596", "H 2.993 2.137 2.259", "H -0.676 0.370 3.037", "H -2.719 1.315 2.029", "H -2.234 -0.307 -3.310", "H -3.472 1.001 -1.584", "H -0.555 -3.730 2.199", "H -0.670 -4.368 0.759", "H -1.847 -2.814 1.032", "H 1.178 -3.437 3.735", "H 0.993 -2.257 2.768", "H -0.332 -3.725 -1.124", "H 1.013 -4.430 -0.773"], "held point 1": ["O 1.106 -2.526 -1.536", "Ge -0.274 -2.018 -0.311", "Ge -2.169 -1.100 -1.587", "Ge -3.466 0.340 -0.094", "Ge -3.189 -0.459 2.200", "Ge -0.944 0.046 3.020", "Ge -0.415 2.406 2.696", "Ge -0.435 2.977 0.315", "Ge -2.776 2.672 -0.338", "Ge 1.102 1.643 -1.140", "Ge 0.726 -1.266 1.804", "F -0.780 -3.727 0.053", "O 1.261 -0.836 -3.449", "O 3.406 -2.632 -0.484", "O 4.315 -0.093 -0.248", "H 1.162 -1.910 -2.358", "H -2.956 -2.356 -2.031", "H -1.624 -0.394 -2.841", "H -4.948 0.155 -0.517", "H -3.465 -1.981 2.274", "H -4.228 0.235 3.114", "H -0.831 -0.366 4.512", "H -1.436 3.245 3.512", "H 0.973 2.678 3.334", "H -0.236 4.531 0.297", "H -3.760 3.531 0.502", "H -3.022 3.072 -1.818", "H 1.477 2.908 -2.049", "H 2.370 1.838 -0.172", "H 1.992 -0.460 1.469", "H 1.138 -2.569 2.525", "H 2.058 -2.581 -1.120", "H 1.137 -0.057 -2.844", "H 0.458 -0.852 -3.996", "H 4.037 -3.120 -1.036", "H 3.764 -1.706 -0.419", "H 3.578 0.552 -0.264", "H 4.894 0.179 -0.977"], "intermediate 2": ["O -2.298 -1.288 -1.065", "Ge -1.179 0.240 -0.778", "Ge -1.175 0.928 1.581", "Ge 0.984 1.979 2.054", "Ge 1.749 3.122 0.033", "Ge 2.465 1.522 -1.669", "Ge 4.050 -0.099 -0.760", "Ge 3.035 -1.331 1.095", "Ge 2.639 0.356 2.826", "Ge 0.996 -2.593 0.399", "Ge 0.506 0.356 -2.557", "F -2.531 1.360 -1.437", "O -4.026 -1.437 0.802", "O -4.850 1.029 0.011", "O -1.238 -3.470 -1.935", "H -3.567 -1.339 1.651", "H -1.473 -0.329 2.422", "H -2.354 1.916 1.739", "H 0.703 3.043 3.150", "H 0.627 4.031 -0.528", "H 2.941 4.046 0.389", "H 3.081 2.294 -2.867", "H 4.478 -1.043 -1.916", "H 5.329 0.676 -0.344", "H 4.174 -2.245 1.650", "H 3.901 1.158 3.253", "H 2.090 -0.296 4.123", "H 0.257 -1.196 0.023", "H 0.373 -2.602 1.874", "H -0.170 1.100 -3.731", "H 0.791 -1.096 -2.989", "H -1.876 -2.158 -1.401", "H -2.971 -1.458 -0.303", "H -5.615 0.997 -0.584", "H -4.083 1.229 -0.568", "H -4.417 -0.543 0.611", "H -0.939 -3.343 -2.850", "H -0.408 -3.519 -1.403"], "saddle 2": ["O -2.110 -0.588 0.270", "Ge -0.659 -0.359 1.433", "Ge 1.247 -1.677 0.621", "Ge 2.656 -0.123 -0.626", "Ge 3.194 1.689 0.921", "Ge 1.284 3.190 1.140", "Ge 0.779 4.115 -1.059", "Ge -0.094 2.396 -2.560", "Ge 1.579 0.608 -2.699", "Ge -2.347 1.614 -1.882", "Ge -0.640 2.014 2.082", "F -1.385 -1.265 2.854", "O -2.159 -2.764 -1.110", "O -1.680 -4.856 0.522", "O -0.656 -3.932 2.890", "H -2.265 0.260 -0.506", "H 0.695 -2.861 -0.196", "H 1.940 -2.220 1.889", "H 3.951 -0.902 -0.982", "H 3.607 1.097 2.291", "H 4.403 2.498 0.391", "H 1.620 4.314 2.157", "H -0.242 5.272 -0.900", "H 2.086 4.760 -1.591", "H -0.029 3.043 -3.982", "H 2.735 1.028 -3.648", "H 0.956 -0.660 -3.345", "H -2.910 1.252 -3.315", "H -3.037 3.023 -1.700", "H -2.001 2.597 1.651", "H -0.589 1.977 3.626", "H -2.484 -5.350 0.741", "H -1.422 -2.749 -1.740", "H -2.108 -1.465 -0.265", "H -1.324 -4.538 1.390", "H -1.979 -3.545 -0.517", "H 0.310 -3.901 2.804", "H -0.922 -2.992 2.948"], "the products' complex": ["O 1.152 -2.751 -1.304", "Ge -0.189 -2.157 -0.227", "Ge -1.855 -1.024 -1.626", "Ge -3.362 0.304 -0.235", "Ge -3.247 -0.438 2.087", "Ge -1.044 0.016 3.037", "Ge -0.418 2.359 2.773", "Ge -0.510 3.038 0.432", "Ge -2.766 2.662 -0.415", "Ge 1.124 1.807 -0.888", "Ge 0.625 -1.418 1.973", "F -1.009 -3.746 0.166", "O 1.806 -1.060 -3.351", "O 3.638 -2.477 -0.198", "O 4.083 -0.393 -1.944", "H 1.494 -1.689 -2.652", "H -2.608 -2.141 -2.385", "H -1.107 -0.159 -2.661", "H -4.803 0.092 -0.772", "H -3.552 -1.953 2.175", "H -4.329 0.294 2.918", "H -1.055 -0.338 4.548", "H -1.383 3.243 3.602", "H 1.004 2.579 3.347", "H -0.169 4.548 0.325", "H -3.772 3.517 0.395", "H -2.870 3.115 -1.893", "H 0.929 2.041 -2.401", "H 2.571 2.213 -0.523", "H 1.983 -0.709 1.789", "H 0.866 -2.714 2.783", "H 2.032 -2.738 -0.845", "H 0.996 0.298 -0.630", "H 1.155 -0.341 -3.334", "H 3.864 -1.694 -0.760", "H 3.511 -2.115 0.692", "H 3.945 0.462 -1.507", "H 3.269 -0.532 -2.490"], "held point 2": ["O 0.856 -1.380 -2.146", "Ge -0.469 -1.735 -0.901", "Ge -2.620 -0.972 -1.819", "Ge -3.701 0.631 -0.328", "Ge -3.383 -0.153 1.962", "Ge -1.064 0.176 2.643", "Ge -0.371 2.490 2.292", "Ge -0.486 3.156 -0.062", "Ge -2.852 2.899 -0.651", "Ge 1.034 1.904 -1.602", "Ge 0.393 -1.306 1.364", "F -0.427 -3.540 -1.106", "O 2.937 -3.967 0.277", "O 3.183 -2.040 -1.445", "O 4.101 0.138 -0.389", "H 0.930 -0.384 -2.193", "H -3.472 -2.251 -1.993", "H -2.317 -0.406 -3.224", "H -5.215 0.580 -0.675", "H -3.777 -1.647 2.076", "H -4.315 0.632 2.919", "H -0.900 -0.224 4.134", "H -1.266 3.385 3.193", "H 1.071 2.641 2.846", "H -0.299 4.711 -0.005", "H -3.769 3.837 0.182", "H -3.111 3.278 -2.135", "H 1.266 3.152 -2.571", "H 2.343 2.215 -0.715", "H 1.810 -0.723 1.190", "H 0.540 -2.700 2.023", "H 2.211 -1.795 -1.750", "H 2.332 -3.735 1.002", "H 3.771 -4.206 0.714", "H 3.572 -1.199 -1.016", "H 3.109 -2.767 -0.737", "H 3.443 0.851 -0.534", "H 4.911 0.454 -0.821"], "intermediate 3": ["O -0.010 -0.977 -2.380", "Ge -1.121 -1.200 -0.923", "Ge -3.055 0.297 -1.162", "Ge -3.034 1.971 0.614", "Ge -2.652 0.795 2.718", "Ge -0.322 0.089 2.856", "Ge 1.160 2.010 2.598", "Ge 0.951 3.076 0.405", "Ge -1.400 3.751 0.232", "Ge 1.701 1.680 -1.527", "Ge 0.146 -1.595 1.152", "F -1.668 -2.884 -1.410", "O 1.865 -2.661 -2.449", "O 0.567 -4.545 -1.239", "O 3.743 -1.469 -1.115", "H 1.094 -1.953 -2.466", "H -2.984 0.882 -2.589", "H -4.303 -0.612 -1.071", "H -4.462 2.583 0.627", "H -2.972 1.733 3.909", "H -3.605 -0.421 2.833", "H -0.074 -0.608 4.223", "H 2.616 1.529 2.841", "H 0.840 2.992 3.759", "H 1.687 4.446 0.600", "H -1.707 4.352 -1.168", "H -1.755 4.873 1.247", "H 3.070 1.228 -0.814", "H 2.374 2.900 -2.306", "H -0.299 -3.002 1.615", "H 1.640 -1.668 0.778", "H 0.471 -0.100 -2.276", "H 2.612 -2.248 -1.889", "H 1.463 -3.457 -1.956", "H -0.318 -4.125 -1.267", "H 0.483 -5.358 -1.761", "H 3.475 -0.529 -1.048", "H 3.781 -1.776 -0.194"], "saddle 3": ["O 0.120 -1.037 -2.305", "Ge -1.167 -1.330 -0.974", "Ge -2.922 0.361 -1.289", "Ge -2.939 1.938 0.578", "Ge -2.549 0.729 2.661", "Ge -0.261 -0.120 2.719", "Ge 1.418 1.576 2.201", "Ge 1.015 2.955 0.215", "Ge -1.303 3.735 0.341", "Ge 1.527 1.825 -1.945", "Ge -0.136 -1.989 1.159", "F -1.735 -2.910 -1.703", "O 2.045 -2.486 -2.129", "O 0.566 -4.606 -1.381", "O 3.410 -0.957 -0.389", "H 1.075 -1.745 -2.249", "H -2.656 1.005 -2.666", "H -4.237 -0.446 -1.367", "H -4.377 2.527 0.594", "H -2.782 1.690 3.854", "H -3.551 -0.441 2.820", "H 0.030 -0.719 4.122", "H 2.774 0.827 2.069", "H 1.556 2.455 3.475", "H 1.843 4.247 0.534", "H -1.676 4.555 -0.924", "H -1.543 4.689 1.543", "H 3.070 1.581 -1.571", "H 1.796 3.170 -2.752", "H -0.990 -3.191 1.625", "H 1.294 -2.489 0.879", "H 0.476 -0.079 -2.298", "H 2.589 -2.044 -1.418", "H 1.645 -3.321 -1.757", "H -0.308 -4.183 -1.491", "H 0.612 -4.826 -0.438", "H 3.327 -0.074 -0.800", "H 2.946 -0.868 0.460"]}, "notes_on_the_results": {"doubts": ["The highest point of the climb is held point 1, and no saddle, so the barrier is only a rough one."]}, "run_times": ["search by a learned potential (OrbMol-v2) plus a model of solvation (38 atoms): 1,130 s on 32 vCPUs (AMD EPYC).", "convergence of saddles, with the descents to their ends, by B3LYP-D4 in C-PCM water, in PySCF, 7 runs (38 atoms): 4,506 to 8,910 s each on 32 vCPUs (AMD EPYC, Intel Xeon).", "relaxation of the lowest candidates by B3LYP-D4 in C-PCM water, in PySCF, 6 runs (29 to 38 atoms): 2,572 to 5,073 s each on 32 vCPUs (AMD EPYC, Intel Xeon).", "vibrations by B3LYP-D4 in C-PCM water, in PySCF, 34 runs (27 to 38 atoms): 1,517 to 6,165 s each on 32 vCPUs (AMD EPYC, Intel Xeon).", "def2-TZVPD single points in PySCF, in four functionals in SMD water, and in ωB97M-V also in C-PCM and a vacuum, 12 runs (38 atoms): 1,113 to 2,255 s each on 32 vCPUs (AMD EPYC, Intel Xeon).", "search by a learned potential (OrbMol-v2) plus a model of solvation, 3 runs (11 to 29 atoms): 43 to 627 s each on 16 vCPUs (AMD EPYC, Intel Xeon).", "relaxation of the lowest candidates by B3LYP-D4 in C-PCM water, in PySCF (27 atoms): 428 s on 16 vCPUs (AMD EPYC).", "relaxation of the lowest candidates by B3LYP-D4 in C-PCM water, in PySCF, 2 runs (2 to 11 atoms): 12 to 117 s each on 4 vCPUs (AMD EPYC).", "vibrations by B3LYP-D4 in C-PCM water, in PySCF, 2 runs (2 to 11 atoms): 7 to 113 s each on 4 vCPUs (AMD EPYC).", "search by a learned potential (OrbMol-v2) plus a model of solvation (2 atoms): 11 s on 4 vCPUs (AMD EPYC).", "def2-TZVPD single points in PySCF, in four functionals in SMD water, and in ωB97M-V also in C-PCM and a vacuum, 2 runs (27 to 29 atoms): 789 to 1,091 s each on 16 vCPUs (AMD EPYC, Intel Xeon).", "def2-TZVPD single points in PySCF, in four functionals in SMD water, and in ωB97M-V also in C-PCM and a vacuum, 2 runs (2 to 11 atoms): 11 to 71 s each on 4 vCPUs (AMD EPYC)."]}